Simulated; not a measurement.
{"formula": "Nb3GaC2", "space_group": "P6_3/mmc", "property": "electric field gradients and quadrupole couplings", "method": {"name": "r²SCAN", "program": "dft", "known_error": "In our tests on 74 crystals, 83 quadrupole couplings of various elements lay typically 10% from the measured ones, and within 25% four times in five, though small ones can be far off."}, "notes": ["The gradients are for atoms at rest. Vzz is the tensor's principal value of largest size. A coupling is the size of eQVzz/h, for the isotope's tabulated quadrupole moment Q (Stone, IAEA, INDC(NDS)-0833, 2021). A site's number counts its element's sites in the structure's order."], "caution": "Some of these results are doubtful; see the notes after them.", "values": {"sites": {"Nb1": {"Vzz_1e21_V_per_m2": -1.29, "asymmetry": 0.0, "isotope": "93Nb", "quadrupole_coupling_size_MHz": 9.97, "highest_NQR_line_MHz": 1.66}, "Nb2": {"Vzz_1e21_V_per_m2": 3.28, "asymmetry": 0.0, "isotope": "93Nb", "quadrupole_coupling_size_MHz": 25.4, "highest_NQR_line_MHz": 4.23}, "Ga": {"Vzz_1e21_V_per_m2": -13.6, "asymmetry": 0.0, "Vzz_axis": "along c", "isotope": "69Ga", "quadrupole_coupling_size_MHz": 56.0, "highest_NQR_line_MHz": 28.0}, "C": {"Vzz_1e21_V_per_m2": -0.15, "asymmetry": 0.0}}}, "structure": {"cell": {"a": 3.122, "c": 18.967}, "sites": [["Nb", "2a", 0, 0, 0], ["Nb", "4f", "1/3", "2/3", 0.1348], ["Ga", "2b", 0, 0, 0.25], ["C", "4f", "1/3", "2/3", 0.5696]], "relaxed_in": "r²SCAN", "starting_structure": "a calculated one from the Open Quantum Materials Database"}, "ground_state": {"method": "r²SCAN", "program": "dft", "energy_above_hull_meV_per_atom": 0, "magnetic_order": "none"}, "notes_on_the_results": {"notes": ["By Löwdin's projections, Ga's p orbital along the axis of Vzz holds 0.96 electrons, and the two across it 0.62 each on average. These counts move charge from anions to cations, so they compare only between sites with like neighbours, and to about 0.03 electron. In our tests such counts followed large changes of a gradient, but not always those of about 10%.", "At Nb1, Nb2 and C, a coarser mesh of k-points may change the gradient by up to a quarter, or by 0.04 × 10²¹ V/m² where it is small."]}, "run_times": {"this_property": ["r²SCAN single point with electric field gradients (12 atoms, 1,600 k-points): 8 s on 16 vCPUs (AMD EPYC).", "r²SCAN single point with electric field gradients (12 atoms, 768 k-points): 13 s on 4 vCPUs (AMD EPYC).", "r²SCAN single point (12 atoms, 768 k-points): 15 s on 4 vCPUs (AMD EPYC).", "Together these used 4.0 vCPU-minutes."]}}